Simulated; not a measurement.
{"material": "amorphous SiO₂/largely crystalline HfO₂ with an oxide layer of 75% Be and 25% Ti", "family": "dipole layers between amorphous silica and largely crystalline hafnia", "design": {"dopant": "Ti", "codopant": "Be", "share": 75}, "added_cations_1e14_per_cm2": {"Be": 5.44, "Ti": 1.81}, "method": "Learned potentials made this structure. NEP89 quenched the two films, and PET-MAD relaxed them, and then, with every mass set to 25 u, melted the middle of the stack at 5000 K, held it at 3200 K for 4.5 ps, cooled it to 1400 K in 9 ps and then to 100 K, and relaxed it. r²SCAN at 500 eV (PAW, Γ point, dipole correction) then relaxed it for up to 12 steps, towards 0.12 eV/Å. Atoms tagged 0 stayed where the potentials put them, and those tagged 2 moved as one body. The undoped stacks' and crystalline oxides' values were calculated beforehand in the DFT code, with the same PAW files. A threshold shift is the vacuum step of a blank, which is the same stack with a layer of HfO₂, less this stack's.", "check_against_measurements": "This method missed its check: for six elements, differences between mean shifts were 0.32 V off, where 0.25 was allowed and predicting no change gives 0.44. That supports a large change's direction, and not its size. The other quantities are unchecked. No measured shift was compared for Be. Measured with Ti alone, in other stacks: about +0.25 V for 1 nm of its oxide (Maeng et al., Applied Physics Letters 96, 082905, 2010).", "limits": "There is no silicon channel, gate metal or fixed charge, and the layer was put at the interface by hand. The potentials have no explicit long-range electrostatics. PET-MAD's energies favour large dipoles more than r²SCAN's do, so it probably exaggerates differences between layers. The slab's free faces can set its gap. The melt's height is fixed by an assumed volume for each oxide, which the added thickness mostly repeats.", "note": "This is one small glass. Its step scatters from glass to glass by 0.6 to 1.2 V, depending on the layer, so only the mean of many is a prediction. A state's shares are as the DFT code divides it among the atoms, and another division would give other shares.", "zero_of_the_shifts": "The blank only adds HfO₂ to HfO₂, which should shift nothing, yet its vacuum step lies 0.26 ± 0.05 V from that of the stack with no layer, for an unknown cause. So the zero of these shifts is unsure by about that much, and those from the blank were mostly more negative than the measured ones.", "threshold_shift_of_all_cells_V": {"mean": 0.125, "standard_error": 0.074, "cells": 128, "mean_from_the_stack_with_no_layer": 0.389}, "r2SCAN": {"vacuum_step_hafnia_less_silica_eV": -2.291, "slab_gap_eV": 3.315, "highest_filled_state_shares": {"O": 0.95, "Si": 0.03, "Hf": 0.0, "Be": 0.02, "Ti": 0.0}, "lowest_empty_state_shares": {"O": 0.2, "Si": 0.01, "Hf": 0.02, "Be": 0.0, "Ti": 0.76}, "threshold_shift_V": 0.461, "largest_force_left_eV_per_angstrom": 0.213, "dopants": {"Be": {"effective_coordination_number": 3.1, "oxygen_bond_angstrom": 1.553, "share_of_its_oxygens_on_Si": 0.53, "share_of_its_oxygens_on_Hf": 0.59}, "Ti": {"effective_coordination_number": 3.72, "oxygen_bond_angstrom": 1.834, "share_of_its_oxygens_on_Si": 0.5, "share_of_its_oxygens_on_Hf": 0.62}}, "Si_O_Si_bridges": 42, "oxygens_on_one_Si": 12, "O_O_bonds": 0}, "structure_from_the_learned_potentials": {"cell_angstrom": [10.5, 10.5, 28.0], "elements": "O O Si O O Si O O O O Si Si O Si O O Si Si Si O Si O O O Si Si O O O O Si Si O O O O Si O O O O O Si O Si Si O Si O O O O Si O O O O O O O O Si O Si Si Si O O Si O O O O O Hf O O O O O O Hf Hf Hf Hf O Hf Hf O O O O O O O Hf O Hf O O O O O O Hf O Hf Hf O O Hf O Hf O O O O O Hf Hf Hf O O Hf O O O Hf O O O Hf Hf O O Hf O O O O Hf Hf O O O Be Ti O Be Ti O O Be Be O Be O Be O O O O", "tags": "100111001101111001110010100101000110100000010100001100010110011111110101211221212111122111112222212112211222112221221111111122221112212212112222111111111111111111", "positions_angstrom": [[8.181, 6.658, 13.75], [4.109, 6.675, 7.462], [1.584, 4.051, 7.986], [9.379, 0.28, 10.325], [6.83, 6.266, 11.386], [1.89, 2.633, 10.469], [2.352, 7.379, 5.709], [8.678, 5.124, 7.603], [2.322, 1.377, 9.523], [8.687, 3.466, 9.67], [1.629, 8.667, 6.43], [7.509, 5.525, 12.712], [0.065, 10.446, 12.693], [2.031, 8.612, 9.617], [7.986, 10.001, 12.524], [1.655, 8.47, 8.056], [7.398, 9.168, 8.519], [2.877, 6.442, 11.534], [7.95, 0.196, 11.087], [2.671, 0.423, 12.733], [3.836, 0.393, 6.288], [2.869, 3.189, 7.518], [7.221, 7.368, 16.785], [0.127, 3.354, 7.822], [4.602, 2.551, 14.474], [7.943, 5.652, 6.239], [7.91, 9.407, 5.419], [1.079, 9.609, 10.45], [6.96, 10.434, 7.599], [2.086, 7.14, 10.305], [5.672, 6.67, 7.882], [6.789, 10.482, 5.978], [5.194, 10.15, 5.738], [3.472, 9.331, 9.634], [3.081, 7.598, 12.679], [5.534, 3.272, 6.644], [0.262, 0.341, 11.112], [0.074, 8.82, 5.942], [6.182, 8.06, 8.578], [6.534, 6.389, 6.551], [7.602, 4.289, 5.366], [2.514, 9.981, 6.036], [3.943, 3.288, 6.288], [4.536, 0.861, 10.711], [9.007, 8.393, 6.145], [2.664, 7.98, 14.212], [3.984, 0.674, 7.893], [2.973, 6.073, 6.456], [8.116, 2.613, 7.269], [3.692, 1.853, 5.534], [0.584, 1.95, 11.142], [1.732, 4.016, 9.633], [9.042, 3.619, 8.117], [3.614, 4.779, 5.634], [7.008, 1.477, 5.333], [4.272, 5.808, 10.982], [8.846, 6.849, 5.592], [3.018, 2.797, 11.616], [8.426, 4.307, 12.089], [8.65, 8.45, 7.743], [5.913, 5.393, 8.85], [3.638, 0.428, 9.431], [7.512, 1.746, 11.307], [7.73, 3.304, 10.973], [3.757, 1.388, 12.056], [5.768, 5.366, 10.496], [6.919, 4.261, 17.033], [4.042, 4.131, 14.295], [7.038, 2.917, 6.103], [7.221, 9.724, 10.02], [1.665, 5.462, 7.208], [6.195, 3.826, 10.754], [0.634, 5.978, 22.66], [6.368, 4.762, 13.498], [2.971, 4.094, 18.526], [8.275, 7.719, 20.651], [5.554, 0.724, 20.846], [7.207, 0.84, 16.694], [8.319, 2.467, 22.606], [1.461, 9.057, 14.431], [0.629, 2.478, 22.665], [5.837, 9.564, 16.912], [0.249, 6.162, 17.216], [5.694, 5.935, 17.355], [3.067, 7.667, 18.497], [0.627, 9.481, 22.667], [7.027, 4.219, 22.233], [8.23, 7.77, 18.538], [9.457, 9.425, 19.018], [3.697, 9.485, 19.084], [9.252, 9.334, 14.776], [4.396, 4.208, 17.128], [8.275, 4.216, 20.648], [8.319, 9.464, 22.612], [5.554, 4.224, 20.843], [1.777, 7.729, 22.238], [0.304, 0.726, 20.849], [3.039, 0.831, 18.48], [3.024, 7.735, 20.651], [7.062, 2.428, 18.772], [6.99, 9.472, 18.494], [8.274, 0.716, 20.653], [5.554, 7.727, 20.845], [9.492, 2.477, 19.0], [5.684, 2.542, 17.382], [0.302, 7.728, 20.851], [4.439, 2.474, 21.132], [7.025, 7.719, 22.236], [3.965, 8.619, 14.871], [6.008, 2.485, 15.287], [1.775, 0.729, 22.241], [8.324, 5.963, 22.606], [9.69, 2.473, 21.135], [4.726, 0.662, 17.348], [5.878, 2.472, 22.66], [3.07, 9.48, 22.611], [3.486, 1.875, 15.369], [4.262, 2.473, 19.028], [8.282, 4.175, 18.513], [0.413, 9.537, 16.216], [10.451, 2.482, 16.065], [1.866, 2.543, 17.944], [2.173, 10.492, 16.885], [8.445, 0.732, 18.477], [3.025, 4.227, 20.647], [3.075, 5.979, 22.601], [3.072, 2.482, 22.609], [9.692, 5.973, 21.134], [7.098, 6.005, 18.867], [1.417, 8.048, 17.362], [4.266, 5.975, 18.991], [9.688, 9.476, 21.138], [7.024, 0.719, 22.238], [4.705, 7.883, 17.347], [5.881, 5.972, 22.657], [4.442, 5.976, 21.129], [5.286, 6.327, 15.295], [0.304, 4.224, 20.849], [9.646, 6.149, 18.889], [9.957, 0.652, 17.062], [1.78, 4.226, 22.236], [4.438, 9.476, 21.136], [5.877, 9.472, 22.664], [3.025, 0.733, 20.654], [8.815, 2.343, 15.151], [7.449, 1.809, 15.441], [2.261, 4.858, 14.116], [9.568, 7.747, 16.609], [5.281, 5.146, 14.371], [8.099, 7.903, 15.108], [2.124, 6.535, 14.911], [4.914, 1.835, 13.086], [9.231, 9.961, 13.334], [1.393, 0.085, 13.573], [1.096, 3.88, 14.973], [5.228, 7.816, 14.916], [9.831, 4.35, 17.015], [2.393, 0.925, 15.647], [6.464, 8.844, 15.038], [0.993, 0.965, 14.967], [2.036, 5.3, 12.364], [1.866, 5.734, 18.234]]}, "structure_after_r2SCAN": {"cell_angstrom": [10.5, 10.5, 28.0], "elements": "O O Si O O Si O O O O Si Si O Si O O Si Si Si O Si O O O Si Si O O O O Si Si O O O O Si O O O O O Si O Si Si O Si O O O O Si O O O O O O O O Si O Si Si Si O O Si O O O O O Hf O O O O O O Hf Hf Hf Hf O Hf Hf O O O O O O O Hf O Hf O O O O O O Hf O Hf Hf O O Hf O Hf O O O O O Hf Hf Hf O O Hf O O O Hf O O O Hf Hf O O Hf O O O O Hf Hf O O O Be Ti O Be Ti O O Be Be O Be O Be O O O O", "tags": "100111001101111001110010100101000110100000010100001100010110011111110101211221212111122111112222212112211222112221221111111122221112212212112222111111111111111111", "positions_angstrom": [[8.406, 6.632, 13.582], [4.109, 6.675, 7.462], [1.584, 4.051, 7.986], [9.544, 0.184, 10.42], [7.047, 6.22, 11.23], [1.973, 2.592, 10.533], [2.352, 7.379, 5.709], [8.678, 5.124, 7.603], [2.409, 1.336, 9.602], [8.782, 3.38, 9.664], [1.629, 8.667, 6.43], [7.708, 5.512, 12.578], [0.307, 10.3, 12.77], [2.146, 8.576, 9.584], [8.196, 9.932, 12.601], [1.655, 8.47, 8.056], [7.398, 9.168, 8.519], [3.009, 6.344, 11.428], [8.101, 0.12, 11.148], [2.92, 0.245, 12.691], [3.836, 0.393, 6.288], [2.869, 3.189, 7.518], [7.952, 7.174, 16.716], [0.127, 3.354, 7.822], [4.948, 2.422, 14.493], [7.943, 5.652, 6.239], [7.91, 9.407, 5.419], [1.232, 9.517, 10.511], [6.96, 10.434, 7.599], [2.272, 7.078, 10.201], [5.672, 6.67, 7.882], [6.789, 10.482, 5.978], [5.194, 10.15, 5.738], [3.582, 9.304, 9.596], [3.146, 7.384, 12.67], [5.534, 3.272, 6.644], [0.432, 0.25, 11.192], [0.074, 8.82, 5.942], [6.182, 8.06, 8.578], [6.534, 6.389, 6.551], [7.602, 4.289, 5.366], [2.514, 9.981, 6.036], [3.943, 3.288, 6.288], [4.676, 0.857, 10.666], [9.007, 8.393, 6.145], [2.822, 7.591, 14.243], [3.984, 0.674, 7.893], [2.973, 6.073, 6.456], [8.116, 2.613, 7.269], [3.692, 1.853, 5.534], [0.714, 1.873, 11.26], [1.772, 3.944, 9.649], [9.042, 3.619, 8.117], [3.614, 4.779, 5.634], [7.008, 1.477, 5.333], [4.434, 5.715, 11.012], [8.846, 6.849, 5.592], [3.122, 2.73, 11.712], [8.617, 4.251, 12.039], [8.65, 8.45, 7.743], [5.913, 5.393, 8.85], [3.728, 0.405, 9.432], [7.671, 1.675, 11.374], [7.865, 3.224, 10.985], [3.933, 1.302, 12.055], [5.916, 5.298, 10.473], [7.77, 4.041, 16.952], [4.356, 4.005, 14.312], [7.038, 2.917, 6.103], [7.342, 9.711, 10.039], [1.665, 5.462, 7.208], [6.343, 3.755, 10.71], [1.57, 5.814, 22.555], [6.509, 4.751, 13.276], [3.815, 3.946, 18.478], [9.21, 7.555, 20.546], [6.489, 0.56, 20.741], [7.757, 0.706, 16.644], [9.254, 2.303, 22.5], [1.706, 8.749, 14.497], [1.564, 2.314, 22.56], [6.392, 9.473, 17.16], [1.12, 5.986, 16.935], [6.54, 5.676, 17.298], [3.851, 7.461, 18.402], [1.562, 9.316, 22.561], [7.962, 4.054, 22.128], [9.128, 7.548, 18.391], [10.386, 9.281, 18.805], [4.815, 9.308, 18.866], [9.502, 9.216, 14.853], [5.212, 4.01, 17.062], [9.21, 4.052, 20.542], [9.254, 9.3, 22.506], [6.489, 4.059, 20.738], [2.712, 7.565, 22.132], [1.239, 0.562, 20.744], [3.766, 0.719, 18.433], [3.96, 7.571, 20.545], [7.907, 2.264, 18.72], [7.853, 9.29, 18.468], [9.21, 0.551, 20.548], [6.489, 7.563, 20.74], [10.342, 2.324, 18.951], [6.489, 2.38, 17.331], [1.237, 7.564, 20.745], [5.374, 2.31, 21.027], [7.96, 7.555, 22.131], [4.132, 8.038, 14.965], [6.43, 2.3, 15.18], [2.71, 0.564, 22.135], [9.259, 5.799, 22.501], [10.625, 2.309, 21.029], [5.309, 0.626, 17.166], [6.813, 2.308, 22.555], [4.005, 9.316, 22.505], [3.828, 1.782, 15.408], [5.154, 2.307, 18.969], [9.21, 4.01, 18.402], [0.932, 9.367, 16.35], [10.766, 2.265, 15.602], [2.693, 2.392, 18.172], [2.684, 10.355, 16.976], [9.164, 0.601, 18.412], [3.961, 4.062, 20.542], [4.01, 5.814, 22.496], [4.008, 2.318, 22.504], [10.627, 5.808, 21.029], [7.985, 5.818, 18.782], [2.186, 7.86, 17.346], [5.127, 5.823, 18.917], [10.623, 9.311, 21.032], [7.959, 0.554, 22.132], [5.386, 7.631, 17.139], [6.817, 5.808, 22.552], [5.377, 5.811, 21.023], [5.931, 6.067, 15.373], [1.239, 4.059, 20.744], [10.534, 5.882, 18.751], [10.463, 0.641, 16.898], [2.715, 4.062, 22.13], [5.373, 9.312, 21.03], [6.812, 9.308, 22.558], [3.96, 0.568, 20.548], [9.144, 1.953, 14.723], [7.81, 1.488, 15.224], [2.554, 4.496, 13.744], [10.347, 7.53, 16.613], [5.601, 5.024, 14.358], [8.304, 7.845, 14.979], [2.21, 6.097, 14.87], [5.113, 1.729, 13.065], [9.455, 9.9, 13.422], [1.704, -0.184, 13.564], [1.392, 3.394, 14.325], [5.459, 7.551, 15.445], [10.63, 4.102, 16.756], [2.834, 0.742, 15.69], [6.691, 8.739, 15.226], [1.472, 0.658, 14.955], [2.111, 5.17, 12.139], [2.751, 5.56, 18.0]]}, "run_times": ["melt and quench of 2 cells with the learned potential PET-MAD, 64 runs (162 atoms): 3,351 to 7,059 s each on 4 vCPUs (AMD EPYC).", "r²SCAN relaxation, 128 runs (162 atoms): 124 to 1,234 s each on 16 vCPUs (AMD EPYC, Intel Xeon).", "HSE06 single point, 4 runs (162 atoms): 381 to 1,154 s each on 16 vCPUs (AMD EPYC, Intel Xeon)."]}